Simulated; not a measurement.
{"formula": "CaScAu2Si2", "space_group": "P-6m2", "property": "Bader charges", "method": {"name": "r²SCAN, with Bader's analysis of the density", "program": "our DFT code", "known_error": "In our tests on over 100 crystals, our DFT code's and VASP's mean charges of an element differed by 0.01 e in the median, and by about 0.3 e at most, in perchlorates, where our DFT code's match a calculation with all the electrons."}, "notes": ["A Bader charge is not an oxidation state: in a salt it's usually smaller, and in an alloy it also counts how the atoms share the space.", "Our own script averages the atoms' charges, and gives any maximum of the density on a bond between two like atoms of a non-metal or metalloid to those atoms.", "Electrons between the atoms, as in an electride, count as an atom's unless the density has a maximum there.", "The values leave out spin–orbit coupling."], "values": {"mean_charges_e": {"Ca": 1.44, "Sc": 1.59, "Au": -1.39, "Si": -0.12}, "mean_basin_volumes_Å3": {"Ca": 13.5, "Sc": 10.8, "Au": 27.2, "Si": 18.4}}, "structure": {"cell": {"a": 4.297, "c": 7.225}, "sites": [["Ca", "1a", 0, 0, 0], ["Sc", "1b", 0, 0, 0.5], ["Au", "2h", "1/3", "2/3", 0.2598], ["Si", "2i", "2/3", "1/3", 0.3098]], "relaxed_in": "r²SCAN", "starting_structure": "a calculated one, made by putting other elements into a structure from the Materials Project or the Crystallography Open Database and relaxing it with the learned potential PET-OMat"}, "ground_state": {"method": "r²SCAN", "program": "our DFT code", "energy_above_hull_meV_per_atom": 11, "magnetic_order": "none"}, "run_times": {"this_property": ["Our DFT code, r²SCAN single point with Bader charges (6 atoms, 1,008 k-points): 16 s on 4 vCPUs (AMD EPYC)."]}}